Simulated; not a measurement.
{"formula": "CsNa2BO3", "space_group": "Pmmn", "property": "relaxed structure and formation energy", "method": {"name": "r²SCAN", "program": "dft", "known_error": "On oxides and halides in our tests, it missed measured formation enthalpies by 0.07 eV per atom and volumes by 1% on average. Its competing phases and elements may have used any of our builds. Put on one zero, their energies agreed within 0.13 meV per atom in nine of ten, but about one magnetic run in fifty ended in another state."}, "notes": ["A learned potential took the relaxation's first steps, and DFT finished it. No distortion of lower symmetry was looked for, except any that an order of spins or orbitals brings, so the crystal may be unstable against one.", "The hull is built from a list of measured and predicted phases of these elements, in the same method. Most of those were relaxed by a learned potential and then loosely by DFT, which in a few left the potential's cell as it was.", "A label such as O1 counts that element's sites, in the structure's order.", "The formation energy is relative to bcc Cs, bcc Na, α-rhombohedral B and O₂ molecules.", "Our list of phases has no other structure of this formula, so none was compared.", "The gap in r²SCAN is typically 20 to 30% too narrow, by our tests."], "structure": {"origin_choice": 2, "cell": {"a": 5.791, "b": 6.227, "c": 5.576}, "sites": [["Cs", "2a", 0.25, 0.25, 0.13], ["Na", "4e", 0.25, 0.5184, 0.6398], ["B", "2b", 0.25, 0.75, 0.2194], ["O", "2b", 0.25, 0.75, 0.9719], ["O", "4f", 0.544, 0.25, 0.6497]], "relaxed_in": "r²SCAN", "before_relaxation": {"source": "a measured one from the Crystallography Open Database", "space_group": "Pmmn", "origin_choice": 2, "cell": {"a": 5.797, "b": 6.263, "c": 5.601}, "sites": [["Cs", "2a", 0.25, 0.25, 0.1306], ["Na", "4e", 0.25, 0.518, 0.6419], ["B", "2b", 0.25, 0.75, 0.2183], ["O", "2b", 0.25, 0.75, 0.9721], ["O", "4f", 0.5444, 0.25, 0.6512]]}}, "values": {"formation_energy_eV_per_atom": -2.127, "energy_above_hull_meV_per_atom": 0, "cohesive_energy_eV_per_atom": 4.63, "band_gap_eV": 4.26, "gap_is_direct": false, "least_direct_gap_eV": 4.33, "density_g_per_cm3": 3.93, "volume_Å3_per_atom": 14.36, "magnetic_order": "none", "dimensions_of_bonding": 3, "is_polar": false, "nearest_neighbours_Å": {"B–O": 1.38, "Na–O": 2.35, "Cs–O": 2.95}, "neighbours": {"Cs": "8 O at 2.95 to 3.36 Å and 4 Na (2 at 3.20 and 2 at 3.30 Å) [4 more O at 3.55 Å]", "Na": "5 O (1 at 2.35, 2 at 2.39 and 2 at 2.47 Å) [distorted NaO₅ square pyramid]", "B": "3 O (1 at 1.38 and 2 at 1.40 Å)", "O1": "1 B at 1.38 Å, 2 Na at 2.35 Å and 4 Cs (2 at 2.95 and 2 at 3.24 Å)", "O2": "1 B at 1.40 Å, 4 Na (2 at 2.39 and 2 at 2.47 Å) and 2 Cs at 3.17 and 3.36 Å"}, "shortest_distances_of_other_pairs_Å": {"Na–B": 2.75, "Na–Na": 2.88, "Cs–B": 3.15}, "lowest_mixture_of_other_formulas": [{"formula": "Na3BO3", "space_group": "P2_1/c", "share_of_atoms": 0.667, "formation_energy_eV_per_atom": -2.142, "structure_is_from": "the Materials Project"}, {"formula": "Cs3BO3", "space_group": "Cmcm", "share_of_atoms": 0.333, "formation_energy_eV_per_atom": -2.049, "structure_is_from": "our own calculations"}], "energy_above_that_mixture_meV_per_atom": -16}, "measured": ["Measured at an unlisted temperature: a = 5.797 Å, b = 6.263 Å and c = 5.601 Å (Schlager and Hoppe, Australian Journal of Chemistry, 1992; COD 1511079). The relaxed volume is 1.1% smaller. In the measured cell, the relaxed fractional coordinates put every atom within 0.02 Å of its measured place.", "Measured: volume 14.52 Å³/atom (diffraction)."], "notes_on_the_results": {"notes": ["Through its 5 O, Na shares a face with 1 Na, edges with 3 Na and 1 B, and corners with 4 Na (Na–O–Na 138°) and 3 B. Through its 3 O, B shares edges with 2 Na, and corners with 6 Na. That count leaves out Cs.", "The relaxed crystal is itself among the listed phases, one from the Materials Project, and the Materials Project or the COD lists a sample in its space group.", "No moments survive from a start with parallel spins.", "The band gap is indirect, from the zone-boundary point k = (0, 0, 0.5) to Γ. The least direct gap lies at Γ. Here k is in the reciprocal axes of the conventional cell."]}, "run_times": {"relaxation_and_ground_state": ["r²SCAN single point, 2 runs (14 atoms): 9 s (54 k-points, spin-polarised) and 11 s (200 k-points) on 4 vCPUs (AMD EPYC).", "r²SCAN relaxation (14 atoms, 54 k-points, 6 steps): 12 s on 4 vCPUs (AMD EPYC).", "r²SCAN single point with band energies (14 atoms, 54 k-points, bands at 84 k-points): 7 s on 16 vCPUs (AMD EPYC).", "r²SCAN single point with band energies, 2 runs (14 atoms, 54 k-points): 8 s (bands at 7 k-points) and 9 s (bands at 15 k-points) on 4 vCPUs (AMD EPYC).", "Together these used 5.1 vCPU-minutes."]}}